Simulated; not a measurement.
{"material": "amorphous SiO₂/largely crystalline HfO₂ with an oxide layer of 50% In and 50% Th", "family": "dipole layers between amorphous silica and largely crystalline hafnia", "design": {"dopant": "Th", "codopant": "In", "share": 50}, "added_cations_1e14_per_cm2": {"In": 3.63, "Th": 3.63}, "method": "Learned potentials made this structure. NEP89 quenched the two films, and PET-MAD relaxed them, and then, with every mass set to 25 u, melted the middle of the stack at 5000 K, held it at 3200 K for 4.5 ps, cooled it to 1400 K in 9 ps and then to 100 K, and relaxed it. r²SCAN at 500 eV (PAW, Γ point, dipole correction) then relaxed it for up to 12 steps, towards 0.12 eV/Å. Atoms tagged 0 stayed where the potentials put them, and those tagged 2 moved as one body. The undoped stacks' and crystalline oxides' values were calculated beforehand in the DFT code, with the same PAW files. A threshold shift is the vacuum step of a blank, which is the same stack with a layer of HfO₂, less this stack's.", "check_against_measurements": "This method missed its check: for six elements, differences between mean shifts were 0.32 V off, where 0.25 was allowed and predicting no change gives 0.44. That supports a large change's direction, and not its size. The other quantities are unchecked. No measured shift was compared for In. No measured shift was compared for Th.", "limits": "There is no silicon channel, gate metal or fixed charge, and the layer was put at the interface by hand. The potentials have no explicit long-range electrostatics. PET-MAD's energies favour large dipoles more than r²SCAN's do, so it probably exaggerates differences between layers. The slab's free faces can set its gap. The melt's height is fixed by an assumed volume for each oxide, which the added thickness mostly repeats.", "note": "This is one small glass. Its step scatters from glass to glass by 0.6 to 1.2 V, depending on the layer, so only the mean of many is a prediction. A state's shares are as the DFT code divides it among the atoms, and another division would give other shares.", "zero_of_the_shifts": "The blank only adds HfO₂ to HfO₂, which should shift nothing, yet its vacuum step lies 0.26 ± 0.05 V from that of the stack with no layer, for an unknown cause. So the zero of these shifts is unsure by about that much, and those from the blank were mostly more negative than the measured ones. This layer's mean shift is negative from the blank and positive from the stack with no layer, so the calculation doesn't show which way it moves a threshold.", "threshold_shift_of_all_cells_V": {"mean": -0.2, "standard_error": 0.065, "cells": 126, "mean_from_the_stack_with_no_layer": 0.063}, "r2SCAN": {"vacuum_step_hafnia_less_silica_eV": -0.239, "slab_gap_eV": 3.624, "highest_filled_state_shares": {"O": 0.95, "Si": 0.0, "Hf": 0.03, "Th": 0.01, "In": 0.01}, "lowest_empty_state_shares": {"O": 0.57, "Si": 0.06, "Hf": 0.05, "Th": 0.05, "In": 0.27}, "threshold_shift_V": -1.099, "largest_force_left_eV_per_angstrom": 0.062, "dopants": {"In": {"effective_coordination_number": 4.32, "oxygen_bond_angstrom": 2.107, "share_of_its_oxygens_on_Si": 0.56, "share_of_its_oxygens_on_Hf": 0.44}, "Th": {"effective_coordination_number": 5.38, "oxygen_bond_angstrom": 2.322, "share_of_its_oxygens_on_Si": 0.55, "share_of_its_oxygens_on_Hf": 0.55}}, "Si_O_Si_bridges": 40, "oxygens_on_one_Si": 16, "O_O_bonds": 0}, "structure_from_the_learned_potentials": {"cell_angstrom": [10.5, 10.5, 30.0], "elements": "O Si O O O O Si O O O Si O O O Si O O Si O Si O Si O O O Si O Si Si O Si Si O O O O Si O O O O O Si O O O O O Si Si Si Si O O O O O O O O Si O O Si Si Si O O Si O Si O Hf O O O Hf Hf Hf O O O Hf Hf O O O Hf Hf O O Hf O O O O Hf O O Hf Hf Hf O O O O O O Hf O Hf O O O O O Hf O Hf Hf O Hf O Hf O O O O O O Hf O Hf O O O O O Hf Hf O O O O O O O Th O O O O O O O Th In O O Th Th O In In O In", "tags": "1010111101100101101110101000101111011100001000010010101001000001011011002222222111221221121211111221122211222111212121212121212122112212121112111111111111111111111111", "positions_angstrom": [[4.443, 4.908, 14.98], [9.276, 6.598, 9.1], [3.427, 0.125, 11.864], [2.996, 5.014, 5.383], [7.496, 2.07, 11.507], [8.21, 9.017, 13.455], [0.144, 2.172, 16.034], [5.754, 3.498, 13.122], [1.563, 6.036, 7.114], [5.934, 5.36, 10.248], [0.287, 0.376, 11.244], [9.256, 2.443, 7.667], [2.486, 1.594, 9.107], [6.969, 10.11, 11.322], [8.118, 1.306, 7.556], [0.143, 10.37, 12.806], [3.573, 7.698, 13.88], [5.619, 5.34, 8.654], [4.59, 2.134, 15.05], [2.949, 9.622, 10.703], [1.258, 1.869, 17.182], [3.418, 9.474, 7.637], [0.767, 1.893, 11.06], [8.483, 7.932, 8.582], [1.932, 0.018, 14.85], [4.455, 5.193, 6.086], [5.246, 6.572, 5.723], [1.819, 4.564, 6.45], [4.468, 3.479, 14.164], [4.248, 5.209, 7.744], [0.404, 10.196, 14.463], [1.616, 2.707, 9.932], [9.339, 2.491, 16.964], [9.308, 0.275, 10.552], [0.328, 7.123, 9.046], [7.877, 4.458, 11.94], [6.917, 9.831, 12.96], [0.806, 4.616, 12.404], [0.644, 3.569, 8.954], [4.739, 2.2, 7.8], [10.146, 8.079, 6.672], [4.772, 8.794, 7.061], [7.151, 5.737, 11.268], [6.522, 4.073, 8.135], [7.016, 1.912, 6.522], [3.622, 9.763, 9.24], [6.17, 6.789, 8.182], [2.598, 3.718, 10.699], [5.922, 2.996, 7.044], [5.887, 7.631, 6.808], [7.743, 0.819, 10.527], [8.675, 8.676, 7.156], [3.968, 4.002, 18.574], [8.685, 10.321, 7.205], [1.28, 9.789, 10.562], [0.257, 4.085, 6.347], [2.465, 3.141, 6.972], [8.587, 6.4, 10.575], [2.119, 8.528, 7.49], [7.323, 1.287, 8.971], [10.026, 3.853, 7.801], [3.101, 0.407, 6.904], [5.366, 3.873, 5.784], [2.371, 4.341, 12.194], [0.922, 7.451, 7.553], [7.275, 3.14, 12.699], [8.244, 3.017, 14.01], [9.201, 5.213, 8.201], [2.869, 7.264, 12.487], [3.248, 5.714, 12.216], [3.167, 1.871, 7.652], [7.318, 8.254, 6.318], [9.668, 2.456, 23.088], [8.313, 9.459, 24.548], [3.062, 5.955, 24.558], [8.312, 5.955, 24.549], [9.68, 5.954, 23.081], [7.011, 4.203, 24.187], [9.68, 9.456, 23.079], [9.069, 5.905, 20.932], [5.246, 6.409, 17.27], [9.448, 9.502, 20.997], [1.766, 7.705, 24.188], [7.017, 7.706, 24.179], [4.23, 5.951, 20.974], [8.254, 0.719, 22.598], [5.863, 2.457, 24.616], [0.007, 2.415, 18.929], [8.388, 7.777, 20.366], [3.004, 4.198, 22.607], [1.887, 6.272, 19.953], [1.758, 0.707, 24.195], [6.531, 3.462, 17.008], [4.337, 9.524, 21.03], [9.345, 6.364, 14.01], [1.884, 9.265, 20.502], [0.367, 9.649, 19.288], [0.61, 2.456, 24.617], [5.533, 4.203, 22.803], [5.583, 2.656, 18.707], [3.05, 4.379, 20.365], [4.428, 5.956, 23.085], [0.284, 4.203, 22.805], [5.872, 5.961, 24.608], [10.015, 0.854, 15.216], [7.071, 9.464, 19.997], [3.016, 7.708, 22.603], [5.532, 0.71, 22.803], [4.416, 2.457, 23.094], [1.568, 5.652, 17.199], [3.142, 0.596, 20.482], [3.96, 8.304, 18.704], [5.873, 9.454, 24.609], [6.498, 0.952, 17.855], [5.543, 7.707, 22.791], [3.317, 8.106, 11.172], [7.011, 0.708, 24.186], [6.604, 4.546, 19.302], [4.427, 9.457, 23.087], [8.698, 7.678, 15.694], [3.054, 2.458, 24.576], [3.248, 7.747, 20.431], [8.255, 4.196, 22.599], [8.144, 4.084, 20.475], [0.621, 5.959, 24.612], [1.267, 3.895, 19.54], [3.062, 9.458, 24.559], [3.976, 2.524, 20.888], [0.284, 0.71, 22.804], [3.003, 0.719, 22.608], [7.019, 5.552, 17.507], [1.283, 7.491, 12.594], [1.759, 4.203, 24.194], [8.304, 2.457, 24.567], [4.012, 1.013, 18.682], [0.295, 7.706, 22.794], [5.637, 8.958, 13.377], [8.268, 7.708, 22.594], [8.072, 0.62, 20.468], [0.339, 5.786, 18.685], [9.428, 2.448, 20.861], [0.62, 9.453, 24.61], [7.001, 6.641, 15.46], [4.462, 9.941, 16.197], [9.364, 0.614, 18.931], [0.607, 3.333, 15.067], [3.112, 3.344, 13.257], [4.093, 0.016, 14.028], [1.225, 9.511, 17.581], [9.375, 4.249, 18.886], [7.23, 7.15, 18.852], [1.302, 1.087, 19.786], [7.719, 9.286, 16.448], [6.871, 2.245, 20.266], [10.355, 8.715, 14.773], [9.734, 7.805, 12.46], [5.479, 6.842, 14.088], [6.709, 6.749, 12.386], [9.026, 6.291, 17.067], [5.867, 8.976, 17.953], [7.441, 1.474, 15.983], [10.05, 7.724, 19.177], [9.892, 4.376, 13.856], [3.547, 5.326, 16.939], [6.656, 0.685, 13.848], [2.742, 0.246, 17.117]]}, "structure_after_r2SCAN": {"cell_angstrom": [10.5, 10.5, 30.0], "elements": "O Si O O O O Si O O O Si O O O Si O O Si O Si O Si O O O Si O Si Si O Si Si O O O O Si O O O O O Si O O O O O Si Si Si Si O O O O O O O O Si O O Si Si Si O O Si O Si O Hf O O O Hf Hf Hf O O O Hf Hf O O O Hf Hf O O Hf O O O O Hf O O Hf Hf Hf O O O O O O Hf O Hf O O O O O Hf O Hf Hf O Hf O Hf O O O O O O Hf O Hf O O O O O Hf Hf O O O O O O O Th O O O O O O O Th In O O Th Th O In In O In", "tags": "1010111101100101101110101000101111011100001000010010101001000001011011002222222111221221121211111221122211222111212121212121212122112212121112111111111111111111111111", "positions_angstrom": [[4.364, 5.114, 14.788], [9.276, 6.598, 9.1], [3.344, 0.345, 11.722], [2.996, 5.014, 5.383], [7.48, 2.163, 11.442], [8.073, 9.094, 13.476], [-0.008, 2.476, 15.693], [5.616, 3.585, 12.917], [1.563, 6.036, 7.114], [5.908, 5.356, 10.239], [0.265, 0.47, 11.168], [9.256, 2.443, 7.667], [2.486, 1.594, 9.107], [6.987, 10.161, 11.303], [8.118, 1.306, 7.556], [0.03, 10.489, 12.708], [3.419, 7.745, 13.913], [5.619, 5.34, 8.654], [4.562, 2.359, 14.952], [2.902, 9.718, 10.68], [1.063, 2.26, 16.881], [3.418, 9.474, 7.637], [0.78, 1.971, 11.048], [8.483, 7.932, 8.582], [1.841, 0.295, 14.629], [4.455, 5.193, 6.086], [5.246, 6.572, 5.723], [1.819, 4.564, 6.45], [4.381, 3.678, 14.033], [4.248, 5.209, 7.744], [0.305, 10.394, 14.368], [1.65, 2.746, 9.919], [9.188, 2.95, 16.556], [9.3, 0.364, 10.46], [0.328, 7.123, 9.046], [7.831, 4.548, 11.945], [6.815, 9.936, 12.942], [0.711, 4.718, 12.106], [0.644, 3.569, 8.954], [4.739, 2.2, 7.8], [10.146, 8.079, 6.672], [4.772, 8.794, 7.061], [7.094, 5.824, 11.258], [6.522, 4.073, 8.135], [7.016, 1.912, 6.522], [3.622, 9.763, 9.24], [6.17, 6.789, 8.182], [2.653, 3.776, 10.614], [5.922, 2.996, 7.044], [5.887, 7.631, 6.808], [7.735, 0.88, 10.516], [8.675, 8.676, 7.156], [3.616, 4.468, 18.223], [8.685, 10.321, 7.205], [1.232, 9.852, 10.498], [0.257, 4.085, 6.347], [2.465, 3.141, 6.972], [8.549, 6.429, 10.549], [2.119, 8.528, 7.49], [7.323, 1.287, 8.971], [10.026, 3.853, 7.801], [3.101, 0.407, 6.904], [5.366, 3.873, 5.784], [2.289, 4.453, 12.07], [0.922, 7.451, 7.553], [7.161, 3.201, 12.647], [8.079, 3.135, 13.974], [9.201, 5.213, 8.201], [2.763, 7.36, 12.494], [3.147, 5.832, 12.122], [3.167, 1.871, 7.652], [7.318, 8.254, 6.318], [9.265, 2.894, 22.66], [7.91, 9.898, 24.12], [2.659, 6.394, 24.13], [7.909, 6.393, 24.121], [9.277, 6.393, 22.653], [6.608, 4.641, 23.759], [9.277, 9.895, 22.651], [8.773, 6.307, 20.531], [5.116, 6.814, 16.792], [9.067, 9.997, 20.549], [1.363, 8.143, 23.76], [6.614, 8.144, 23.751], [3.843, 6.387, 20.558], [7.851, 1.158, 22.17], [5.46, 2.896, 24.188], [-0.362, 2.863, 18.546], [8.102, 8.181, 19.995], [2.601, 4.636, 22.179], [1.474, 6.682, 19.627], [1.355, 1.146, 23.767], [6.351, 3.709, 16.825], [3.943, 9.941, 20.567], [9.276, 6.578, 13.781], [1.504, 9.711, 20.066], [-0.016, 10.108, 18.871], [0.207, 2.894, 24.189], [5.13, 4.641, 22.375], [5.203, 3.08, 18.49], [2.642, 4.839, 19.967], [4.025, 6.394, 22.657], [-0.119, 4.641, 22.377], [5.469, 6.399, 24.18], [9.88, 1.051, 15.059], [6.7, 9.737, 19.7], [2.614, 8.146, 22.175], [5.129, 1.148, 22.375], [4.013, 2.895, 22.666], [1.299, 6.121, 16.849], [2.732, 1.029, 20.092], [3.546, 8.455, 18.242], [5.47, 9.892, 24.181], [6.296, 1.261, 17.921], [5.14, 8.146, 22.363], [3.286, 8.254, 11.244], [6.608, 1.147, 23.758], [6.175, 4.976, 18.997], [4.024, 9.896, 22.659], [8.541, 8.044, 15.468], [2.651, 2.897, 24.148], [2.817, 8.151, 20.027], [7.852, 4.635, 22.171], [7.75, 4.493, 20.104], [0.218, 6.397, 24.184], [0.847, 4.355, 19.115], [2.659, 9.897, 24.131], [3.613, 2.967, 20.466], [-0.119, 1.148, 22.376], [2.6, 1.158, 22.18], [6.902, 5.825, 17.194], [1.18, 7.596, 12.514], [1.356, 4.641, 23.766], [7.902, 2.896, 24.139], [3.665, 1.438, 18.337], [-0.108, 8.145, 22.366], [5.48, 9.125, 13.305], [7.865, 8.146, 22.166], [7.593, 1.019, 19.92], [-0.027, 6.203, 18.268], [9.037, 2.848, 20.406], [0.217, 9.891, 24.182], [7.0, 6.789, 15.221], [4.285, 10.256, 16.011], [8.958, 1.046, 18.406], [0.488, 3.496, 14.606], [3.002, 3.467, 13.173], [4.037, 0.332, 13.868], [0.893, 9.923, 17.187], [8.88, 4.67, 18.442], [7.001, 7.453, 18.483], [0.889, 1.526, 19.433], [7.47, 9.569, 16.258], [6.468, 2.725, 20.062], [10.293, 8.905, 14.661], [9.666, 8.021, 12.3], [5.356, 6.998, 14.035], [6.585, 6.876, 12.294], [8.913, 6.622, 16.81], [5.536, 9.183, 17.707], [7.282, 1.714, 15.973], [9.744, 8.177, 18.798], [9.712, 4.59, 13.52], [3.298, 5.909, 16.663], [6.567, 0.842, 13.733], [2.487, 0.595, 16.812]]}, "run_times": ["melt and quench of 2 cells with the learned potential PET-MAD, 64 runs (166 atoms): 2,127 to 7,478 s each on 4 vCPUs (AMD EPYC, Intel Xeon).", "r²SCAN relaxation, 128 runs (166 atoms): 109 to 1,569 s each on 16 vCPUs (AMD EPYC, Intel Xeon).", "HSE06 single point, 4 runs (166 atoms): 486 to 1,029 s each on 16 vCPUs (AMD EPYC, Intel Xeon)."]}